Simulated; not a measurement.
{"formula": "Na4EuGe2Te6", "space_group": "C2", "property": "refractive index and optical absorption", "method": {"name": "r²SCAN+rVV10 by independent particles, moved to HSE06's gap, without excitons, local fields, phonons or spin–orbit coupling", "program": "dft", "known_error": "In our test on PbTe, whose gap spin–orbit coupling nearly closes, this method falsely made it a solar cell of 28% efficiency."}, "notes": ["Spin–orbit coupling, which is left out, may change the gap and this spectrum.", "The onsets share the error of HSE06's gap. In our tests on three rock-salt chalcogenides of divalent europium, HSE06's gap was 1 to 1.5 eV narrower than the measured one, and we have no test on its other compounds.", "The remaining notes are on the crystal's structure and ground state.", "r²SCAN can make the volume of a compound of divalent Eu 5% too small.", "r²SCAN puts europium's filled 4f states too high, so the real gap may be much wider than r²SCAN's.", "The ground state's band edges weren't searched for again with spin–orbit coupling, so its gap with that may be too wide. The ground state's two gaps alone don't show whether spin–orbit coupling has inverted the bands.", "With spin–orbit coupling a gap in r²SCAN+rVV10 is usually too narrow, unless the bands are inverted, so it needn't be nearer the real one than the gap without.", "r²SCAN+rVV10 can choose the wrong magnetic order, or give one to a crystal that really has none."], "caution": "Some of these results are doubtful; see the notes after them.", "values": {"refractive_index_at_long_wavelengths": 2.5, "electronic_permittivity": 6.25, "refractive_index_at_589_nm": 2.46, "refractive_index_at_589_nm_by_polarisation": {"nearly perpendicular to the bc plane": 2.44, "at 8° from c": 2.42, "at 8° from b": 2.52}, "birefringence_at_long_wavelengths": 0.254, "birefringence_at_589_nm": 0.099, "abbe_number": null, "onset_of_direct_absorption_at_1_per_μm_eV": 1.64, "onset_above_band_gap_eV": 0.09, "onset_of_direct_absorption_at_10_per_μm_eV": 2.0, "direct_absorption_at_589_nm_per_μm": 11, "efficiency_of_an_ideal_solar_cell_0.5_μm_thick_by_direct_absorption_percent": 26.0}, "structure": {"cell": {"a": 7.644, "b": 13.23, "c": 8.425, "beta": 107.56}, "sites": [["Na", "2a", 0, -0.0014, 0], ["Na", "2a", 0, 0.3334, 0], ["Na", "2a", 0, 0.6676, 0], ["Na", "2b", 0, 0.5, 0.5], ["Eu", "2b", 0, 0.8332, 0.5], ["Ge", "4c", 0.0503, 0.1664, 0.6527], ["Te", "4c", 0.2411, 0.1662, 0.2521], ["Te", "4c", 0.2433, 0.3284, 0.7477], ["Te", "4c", 0.2445, 0.0049, 0.7489]], "relaxed_in": "r²SCAN+rVV10", "starting_structure": "a guess, made by putting other elements into another crystal's structure, and relaxing or resizing it with learned potentials"}, "ground_state": {"method": "r²SCAN+rVV10", "program": "dft", "energy_above_hull_meV_per_atom": 0, "magnetic_order": "antiferromagnetic"}, "notes_on_the_results": {"notes": ["Spin–orbit coupling takes much of r²SCAN+rVV10's gap, so this spectrum, which lacks it, may be far from the real one.", "Every transition is moved up by 1.34 eV, which makes the least direct gap 1.59 eV, as in HSE06. The band gap in HSE06 is 1.55 eV, and without phonons nothing is absorbed between the two.", "The transition across r²SCAN+rVV10's least direct gap is weak: its Kane energy 2|p|²/m is 0.01 eV, as a mean over polarisations. That is summed over the 2 transitions within about 0.03 eV of the lowest. The first transition at that point whose mean Kane energy is 1 eV or more lies 2.47 eV higher.", "The polarisations' onsets lie close together: their spread, from where one reaches 1 per μm to where all do, is 0.07 eV.", "Up to 9 eV, the mean ε₂, smoothed by 0.1 eV, has peaks of 2.4 at 2.0 eV, 5.0 at 3.7 eV, 7.8 at 4.3 eV and 9.1 at 6.1 eV.", "Light of 589 nm lies above the direct gap, so the index there is the real part of a complex one, which we haven't tested and which can change fast with the wavelength. The mean index doesn't rise from 656 nm to 486, where it is 2.76 and 2.55, so it has no Abbe number.", "Sunlight (AM1.5G) offers 27.2 mA/cm² above the band gap of 1.55 eV, of which a film 500 nm thick on a mirror, with no reflection at its front, absorbs 22.6. With only the radiative loss of a perfect absorber with that gap, a film's efficiency would be 26.0%. That is as uncertain as the absorption near the edge.", "The shift exceeds the gap that it corrects, so the strength of the absorption near the edge is uncertain. Where that absorption is strong, the index is uncertain too, even at long wavelengths. In a magnet one shift for all transitions is crude, and those within an ion's own shell, which colour many such crystals, are missing. If p, d or f levels of Te form a band edge, spin–orbit coupling mixes them, which can brighten a weak or forbidden transition, though not one that parity forbids. r²SCAN+rVV10 misplaces the f levels of Eu, so the transitions from or to them are unreliable.", "The remaining notes are on the crystal's structure and ground state.", "The spins lie 7.6 Å or more apart and hardly couple, so they would be paramagnetic at all but the lowest temperatures."]}, "run_times": {"this_property": ["HSE06 single point with band energies (26 atoms, 12 k-points, bands at 9 k-points, spin-polarised): 3.9 min on 32 vCPUs (Intel Xeon).", "r²SCAN+rVV10 single point with independent-particle optics (26 atoms, 48 k-points, 24-point k-mesh for the optics, 342 bands, k·p interpolation between the k-points, spin-polarised): 3.6 min on 16 vCPUs (AMD EPYC).", "r²SCAN+rVV10 single point with independent-particle optics (26 atoms, 48 k-points, 1 k-point for the optics, 58 empty bands, spin-polarised): 2.4 min on 16 vCPUs (AMD EPYC).", "Together these used 3.7 vCPU-hours."]}}